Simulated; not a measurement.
{"material": "amorphous HfO₂ on InGaSb₂", "family": "amorphous insulators on silicon, germanium and other cubic channels", "design": {"channel": "InGaSb2", "host": "Hf", "guest": null, "share": 0.5, "nitrogen": 0}, "what": "one periodic stack of amorphous HfO₂ and InGaSb₂(001), with two interfaces", "formula": "Ga24Hf54In24O120Sb40", "method": "A stack is periodic, with two abrupt interfaces on InGaSb₂(001), and has no native oxide, interlayer, hydrogen or fixed charge. Both of the channel's faces end in Ga and In. The insulator has just enough extra anions to take the electrons of the faces' cut bonds. The channel is an unstrained, ordered cell of eight atoms, and not a random alloy. The insulator was melted and quenched between the faces by the learned potential PET-MAD, with every mass set to 25 u, under restraints that keep the channel whole, its back bonds free of anions, the anions apart and the film unpolarised. Then r²SCAN relaxed it for up to about eight steps at one k-point, with the channel's inner planes held, and lined up the two sides by the potentials at their atoms. The insulator's edges are medians over 6 cells of the glass alone, which PET-MAD quenched and r²SCAN relaxed. They are from PBE0 with 1/ε∞ of exact exchange, in one snapshot of PET-MAD's zero-point and 300 K vibrations. The channel's edges are HSE06's at r²SCAN's lattice, with the valence edge raised as spin–orbit coupling raises r²SCAN's. The code is our DFT code, but for the channel's lattice and spin–orbit shift and the glass's ε∞, which are VASP's.", "check_against_measurements": {"summary": "This method failed its check, against internal photoemission from one group on 12 channels and photoemission from seven groups on silicon. Between channels, a change in the insulator's conduction edge over the channel's valence edge was 0.68 eV off (root mean square), where 0.5 was allowed and predicting no change gives 0.70. A change of insulator was 0.69 eV off for electrons, against 0.64, and 0.87 for holes, against 0.92. Without silica, both were about twice as far off as predicting no change. Against internal photoemission, the conduction edges of insulators other than silica lay 0.5 eV too low on silicon, on average, and 0.5 eV too high on germanium. Barriers for holes were 0.7 eV too high on average, and Al₂O₃'s and HfO₂'s on silicon 0.9 to 2.3 eV too high. Nine of the alloy channels weren't compared, SiGe among them. The channel's gap, which the barrier for electrons subtracts, is unchecked, as are the density, the permittivity and the bonds.", "properties": {}}, "caveats": ["The potential feels no long-range field, and it sets where the ions near the interface end up, and so the interface's dipole. Melting eight pairs again in r²SCAN moved their mean barriers by up to 0.7 eV, and the standard errors leave that out.", "A stack has a gap if r²SCAN gives it over 0.3 eV at its one k-point. The others are averaged in, and the mean is unsound if they are the majority.", "By our own rule, a cell is partly crystallised if its cations' strongest Bragg peak is over half a perfect crystal's. Glassy ones have 0.15 to 0.4 of it, and some lie between.", "The hybrid's gaps of these glasses can miss those of real films by about 2 eV either way. Silica's is 9.9 eV against a measured 8.9 (Afanas'ev and Stesmans, 2000)."], "caution": "Some of these results are doubtful; see the notes after them.", "this_stack": {"electron_barrier_ev": 2.639, "hole_barrier_ev": 3.472, "r2scan_gap_at_one_k_point_ev": 0.994}, "mean_of_all_stacks": {"electron_barrier_ev": 2.928, "hole_barrier_ev": 3.184, "percent_with_a_gap": 100.0}, "partly_crystallised": false, "strongest_bragg_peak_of_the_cations": 0.159, "mean_atom_of_the_channel_faces": {"bonds_to_insulator_anions": 2.375, "bonds_to_insulator_cations": 0.188, "bonds_along_the_face": 0.0, "share_with_under_four_bonds": 0.0}, "largest_force_left_ev_angstrom": 0.08, "quench_ps": 13.8, "structure_from_learned_potential": {"lattice_angstrom": [[12.697, 0.0, 0.0], [0.0, 12.697, 0.0], [0.0, 0.0, 32.239]], "sites_fractional": [["Ga", 0.0056, 0.0242, 0.491], ["In", 0.2216, 0.2293, 0.5057], ["Ga", 0.0368, 0.5264, 0.4878], ["In", 0.2635, 0.7674, 0.4755], ["Ga", 0.4884, 0.9849, 0.4808], ["In", 0.6955, 0.2251, 0.509], ["Ga", 0.4685, 0.4338, 0.4888], ["In", 0.7322, 0.715, 0.5055], ["Sb", 0.1169, 0.3642, 0.4459], ["Sb", 0.3719, 0.1319, 0.446], ["Sb", 0.1055, 0.8844, 0.4404], ["Sb", 0.3923, 0.6086, 0.4435], ["Sb", 0.6207, 0.3565, 0.443], ["Sb", 0.8684, 0.1398, 0.4493], ["Sb", 0.6293, 0.8594, 0.4441], ["Sb", 0.8861, 0.6309, 0.4462], ["Ga", 0.9936, 0.2465, 0.3959], ["In", 0.2516, 0.0026, 0.3939], ["Ga", 0.9947, 0.751, 0.3934], ["In", 0.2485, 0.4939, 0.3953], ["Ga", 0.4943, 0.2454, 0.3938], ["In", 0.7538, 0.0002, 0.3966], ["Ga", 0.5041, 0.7474, 0.3949], ["In", 0.753, 0.5016, 0.396], ["Sb", 0.1164, 0.125, 0.3446], ["Sb", 0.3836, 0.375, 0.3446], ["Sb", 0.1164, 0.625, 0.3446], ["Sb", 0.3836, 0.875, 0.3446], ["Sb", 0.6164, 0.125, 0.3446], ["Sb", 0.8836, 0.375, 0.3446], ["Sb", 0.6164, 0.625, 0.3446], ["Sb", 0.8836, 0.875, 0.3446], ["Ga", 0.0, 0.0, 0.2954], ["In", 0.25, 0.25, 0.2954], ["Ga", 0.0, 0.5, 0.2954], ["In", 0.25, 0.75, 0.2954], ["Ga", 0.5, 0.0, 0.2954], ["In", 0.75, 0.25, 0.2954], ["Ga", 0.5, 0.5, 0.2954], ["In", 0.75, 0.75, 0.2954], ["Sb", 0.1164, 0.375, 0.2462], ["Sb", 0.3836, 0.125, 0.2462], ["Sb", 0.1164, 0.875, 0.2462], ["Sb", 0.3836, 0.625, 0.2462], ["Sb", 0.6164, 0.375, 0.2462], ["Sb", 0.8836, 0.125, 0.2462], ["Sb", 0.6164, 0.875, 0.2462], ["Sb", 0.8836, 0.625, 0.2462], ["Ga", 0.0, 0.25, 0.1969], ["In", 0.25, 0.0, 0.1969], ["Ga", 0.0, 0.75, 0.1969], ["In", 0.25, 0.5, 0.1969], ["Ga", 0.5, 0.25, 0.1969], ["In", 0.75, 0.0, 0.1969], ["Ga", 0.5, 0.75, 0.1969], ["In", 0.75, 0.5, 0.1969], ["Sb", 0.1164, 0.125, 0.1477], ["Sb", 0.3836, 0.375, 0.1477], ["Sb", 0.1164, 0.625, 0.1477], ["Sb", 0.3836, 0.875, 0.1477], ["Sb", 0.6164, 0.125, 0.1477], ["Sb", 0.8836, 0.375, 0.1477], ["Sb", 0.6164, 0.625, 0.1477], ["Sb", 0.8836, 0.875, 0.1477], ["Ga", 0.002, 0.9968, 0.0954], ["In", 0.2379, 0.2612, 0.0981], ["Ga", 0.0015, 0.5008, 0.099], ["In", 0.257, 0.7471, 0.0973], ["Ga", 0.4953, 0.0029, 0.0982], ["In", 0.7519, 0.2433, 0.0952], ["Ga", 0.4989, 0.4984, 0.0995], ["In", 0.7562, 0.7499, 0.0982], ["Sb", 0.1128, 0.3882, 0.0435], ["Sb", 0.3654, 0.1343, 0.0482], ["Sb", 0.1344, 0.8785, 0.0473], ["Sb", 0.3895, 0.618, 0.0479], ["Sb", 0.6005, 0.3683, 0.0494], ["Sb", 0.8794, 0.1156, 0.0437], ["Sb", 0.6205, 0.8802, 0.0516], ["Sb", 0.9057, 0.6359, 0.0506], ["Ga", 0.9515, 0.2903, 0.0036], ["In", 0.2088, 0.0501, 0.9939], ["Ga", 0.0524, 0.7308, 0.9958], ["In", 0.2508, 0.5099, 0.9883], ["Ga", 0.4446, 0.2827, 0.9981], ["In", 0.708, 0.0193, 0.9934], ["Ga", 0.5457, 0.7221, 0.0061], ["In", 0.7489, 0.5098, 0.0185], ["O", 0.8423, 0.7242, 0.9028], ["O", 0.0737, 0.2937, 0.7854], ["O", 0.105, 0.098, 0.5275], ["O", 0.9484, 0.9514, 0.5377], ["O", 0.9096, 0.0446, 0.9118], ["O", 0.6665, 0.2019, 0.738], ["O", 0.3648, 0.374, 0.9639], ["O", 0.5472, 0.7876, 0.7084], ["O", 0.4151, 0.0542, 0.7956], ["O", 0.0594, 0.6144, 0.8706], ["Hf", 0.3202, 0.504, 0.7379], ["O", 0.5507, 0.6036, 0.6313], ["O", 0.7694, 0.962, 0.8553], ["O", 0.5421, 0.6341, 0.802], ["O", 0.3708, 0.7294, 0.661], ["O", 0.1491, 0.5996, 0.5104], ["O", 0.5659, 0.0798, 0.659], ["O", 0.8785, 0.8808, 0.6243], ["O", 0.4387, 0.1603, 0.6073], ["O", 0.6727, 0.5991, 0.7353], ["Hf", 0.4197, 0.7116, 0.9123], ["Hf", 0.6982, 0.2808, 0.7902], ["O", 0.8931, 0.6297, 0.7463], ["Hf", 0.4278, 0.3413, 0.8103], ["O", 0.4429, 0.1796, 0.712], ["O", 0.1928, 0.6915, 0.6134], ["Hf", 0.1967, 0.2115, 0.7543], ["Hf", 0.372, 0.6438, 0.8157], ["O", 0.6561, 0.1075, 0.8921], ["Hf", 0.2595, 0.2994, 0.9138], ["O", 0.752, 0.8011, 0.7899], ["Hf", 0.5773, 0.0855, 0.5848], ["Hf", 0.6853, 0.6556, 0.9244], ["Hf", 0.6293, 0.7542, 0.8257], ["O", 0.0558, 0.9905, 0.7142], ["Hf", 0.8676, 0.7199, 0.6427], ["Hf", 0.8259, 0.2372, 0.5958], ["O", 0.684, 0.194, 0.612], ["O", 0.783, 0.5313, 0.9157], ["O", 0.3572, 0.49, 0.8007], ["Hf", 0.6264, 0.2304, 0.9328], ["O", 0.3873, 0.8791, 0.4898], ["O", 0.6554, 0.9544, 0.6102], ["Hf", 0.6195, 0.9313, 0.6773], ["Hf", 0.0473, 0.1439, 0.9163], ["O", 0.9046, 0.3782, 0.6136], ["Hf", 0.1785, 0.9174, 0.9046], ["O", 0.8627, 0.9461, 0.7554], ["O", 0.1335, 0.9008, 0.593], ["Hf", 0.8195, 0.5221, 0.7178], ["O", 0.9515, 0.4809, 0.5292], ["O", 0.0468, 0.8462, 0.8915], ["Hf", 0.9042, 0.7855, 0.7633], ["O", 0.4411, 0.501, 0.6918], ["O", 0.5408, 0.2217, 0.8012], ["O", 0.8823, 0.6284, 0.5931], ["O", 0.8391, 0.3223, 0.8144], ["O", 0.5403, 0.7216, 0.5418], ["O", 0.8422, 0.2292, 0.6631], ["O", 0.5641, 0.0003, 0.9529], ["Hf", 0.8518, 0.3819, 0.925], ["O", 0.7614, 0.8296, 0.5458], ["Hf", 0.8928, 0.6072, 0.867], ["Hf", 0.2404, 0.1168, 0.8431], ["O", 0.2662, 0.2651, 0.569], ["O", 0.5824, 0.9016, 0.8137], ["O", 0.9941, 0.6385, 0.6641], ["O", 0.9667, 0.2725, 0.9453], ["O", 0.3927, 0.364, 0.8742], ["Hf", 0.1943, 0.6151, 0.9021], ["O", 0.0108, 0.0324, 0.6427], ["O", 0.2966, 0.2433, 0.665], ["O", 0.1912, 0.4882, 0.5959], ["O", 0.3556, 0.5847, 0.8757], ["Hf", 0.4252, 0.0521, 0.9278], ["O", 0.4413, 0.9504, 0.69], ["O", 0.2507, 0.0266, 0.6398], ["O", 0.8474, 0.3959, 0.9873], ["O", 0.2948, 0.7556, 0.5401], ["O", 0.517, 0.4423, 0.5462], ["O", 0.2824, 0.9575, 0.8556], ["O", 0.3867, 0.3901, 0.6229], ["Hf", 0.8104, 0.1206, 0.8705], ["O", 0.2184, 0.3727, 0.7369], ["Hf", 0.5213, 0.1116, 0.7573], ["O", 0.7365, 0.4187, 0.7556], ["Hf", 0.9841, 0.3086, 0.6655], ["O", 0.0956, 0.0077, 0.9493], ["O", 0.2669, 0.7656, 0.9108], ["Hf", 0.3817, 0.5819, 0.6432], ["Hf", 0.4445, 0.3339, 0.6841], ["O", 0.1819, 0.2023, 0.9525], ["O", 0.8984, 0.1061, 0.5838], ["O", 0.4449, 0.7648, 0.8488], ["O", 0.2221, 0.6816, 0.8301], ["O", 0.1676, 0.0709, 0.7884], ["O", 0.5896, 0.3108, 0.6711], ["Hf", 0.073, 0.4307, 0.7509], ["Hf", 0.2367, 0.6183, 0.5601], ["O", 0.3001, 0.2403, 0.8026], ["O", 0.7075, 0.5712, 0.5473], ["O", 0.3632, 0.6608, 0.7505], ["O", 0.0939, 0.2241, 0.6275], ["Hf", 0.1214, 0.5695, 0.6464], ["O", 0.2112, 0.4584, 0.92], ["O", 0.9425, 0.415, 0.7127], ["O", 0.1217, 0.0517, 0.8741], ["Hf", 0.6409, 0.9447, 0.9007], ["Hf", 0.7942, 0.9546, 0.5743], ["Hf", 0.3883, 0.0904, 0.6628], ["Hf", 0.9812, 0.334, 0.8349], ["Hf", 0.6873, 0.1836, 0.6759], ["O", 0.9375, 0.7035, 0.819], ["O", 0.2513, 0.555, 0.68], ["O", 0.7716, 0.5925, 0.6654], ["Hf", 0.4343, 0.8387, 0.5481], ["O", 0.7507, 0.1275, 0.8095], ["Hf", 0.1321, 0.1002, 0.6719], ["Hf", 0.4517, 0.4672, 0.9168], ["O", 0.7554, 0.9171, 0.9429], ["O", 0.764, 0.272, 0.8993], ["O", 0.3875, 0.5894, 0.5798], ["O", 0.9413, 0.4429, 0.8799], ["O", 0.476, 0.1936, 0.9524], ["O", 0.952, 0.1993, 0.8652], ["Hf", 0.9079, 0.9572, 0.6838], ["O", 0.6642, 0.6371, 0.9854], ["O", 0.0721, 0.8048, 0.7707], ["O", 0.9549, 0.8143, 0.9709], ["Hf", 0.6575, 0.5284, 0.7927], ["Hf", 0.3851, 0.8064, 0.7165], ["O", 0.5909, 0.4017, 0.8163], ["Hf", 0.4307, 0.3027, 0.5671], ["O", 0.7612, 0.022, 0.6808], ["O", 0.0734, 0.2219, 0.7083], ["O", 0.1038, 0.4138, 0.6606], ["O", 0.7788, 0.3315, 0.5498], ["O", 0.3037, 0.9715, 0.9473], ["O", 0.0153, 0.4887, 0.8042], ["Hf", 0.557, 0.5839, 0.5689], ["O", 0.1518, 0.2537, 0.8718], ["O", 0.1567, 0.566, 0.7556], ["Hf", 0.8452, 0.4896, 0.5691], ["O", 0.339, 0.1577, 0.8907], ["O", 0.2453, 0.0845, 0.718], ["O", 0.3706, 0.3408, 0.5098], ["O", 0.4825, 0.9637, 0.8819], ["O", 0.9076, 0.8058, 0.6994], ["Hf", 0.6272, 0.6676, 0.6822], ["Hf", 0.0863, 0.649, 0.8044], ["O", 0.3253, 0.868, 0.7722], ["Hf", 0.7334, 0.9687, 0.7902], ["O", 0.5487, 0.2154, 0.5437], ["O", 0.6468, 0.7831, 0.8853], ["O", 0.3762, 0.5893, 0.9507], ["O", 0.2344, 0.8594, 0.6967], ["O", 0.7093, 0.7887, 0.6619], ["Hf", 0.9088, 0.8737, 0.9201], ["Hf", 0.2469, 0.8563, 0.6304], ["O", 0.5769, 0.3821, 0.9333], ["O", 0.552, 0.5929, 0.9021], ["O", 0.7116, 0.0788, 0.5447], ["O", 0.5076, 0.984, 0.5402], ["O", 0.523, 0.7674, 0.9524], ["Hf", 0.2193, 0.3317, 0.622], ["O", 0.6238, 0.992, 0.742], ["O", 0.3806, 0.883, 0.6023], ["Hf", 0.1709, 0.9321, 0.7501], ["O", 0.1355, 0.6384, 0.9624], ["Hf", 0.0423, 0.0217, 0.5787], ["Hf", 0.4148, 0.9192, 0.8249], ["O", 0.4239, 0.3684, 0.7463], ["O", 0.742, 0.608, 0.834], ["O", 0.6975, 0.1825, 0.9808]]}, "structure_after_r2scan": {"lattice_angstrom": [[12.697, 0.0, 0.0], [0.0, 12.697, 0.0], [0.0, 0.0, 32.239]], "sites_fractional": [["Ga", 0.0049, 0.0235, 0.4905], ["In", 0.2233, 0.2285, 0.5053], ["Ga", 0.0364, 0.5266, 0.487], ["In", 0.261, 0.7666, 0.4757], ["Ga", 0.4874, 0.9835, 0.4797], ["In", 0.6952, 0.2268, 0.5083], ["Ga", 0.4659, 0.4375, 0.4883], ["In", 0.7372, 0.7156, 0.5043], ["Sb", 0.1155, 0.362, 0.4466], ["Sb", 0.3729, 0.1321, 0.446], ["Sb", 0.1044, 0.8837, 0.4406], ["Sb", 0.391, 0.6103, 0.4436], ["Sb", 0.6177, 0.3576, 0.4431], ["Sb", 0.8693, 0.1419, 0.4497], ["Sb", 0.6291, 0.8579, 0.4442], ["Sb", 0.8878, 0.6316, 0.4455], ["Ga", 0.9939, 0.2465, 0.3953], ["In", 0.2511, 0.002, 0.394], ["Ga", 0.9957, 0.7517, 0.3925], ["In", 0.2471, 0.492, 0.3957], ["Ga", 0.4944, 0.246, 0.3932], ["In", 0.7547, 0.0007, 0.397], ["Ga", 0.5033, 0.7476, 0.3943], ["In", 0.7526, 0.5009, 0.3964], ["Sb", 0.1164, 0.125, 0.3446], ["Sb", 0.3836, 0.375, 0.3446], ["Sb", 0.1164, 0.625, 0.3446], ["Sb", 0.3836, 0.875, 0.3446], ["Sb", 0.6164, 0.125, 0.3446], ["Sb", 0.8836, 0.375, 0.3446], ["Sb", 0.6164, 0.625, 0.3446], ["Sb", 0.8836, 0.875, 0.3446], ["Ga", 0.0, 0.0, 0.2954], ["In", 0.25, 0.25, 0.2954], ["Ga", 0.0, 0.5, 0.2954], ["In", 0.25, 0.75, 0.2954], ["Ga", 0.5, 0.0, 0.2954], ["In", 0.75, 0.25, 0.2954], ["Ga", 0.5, 0.5, 0.2954], ["In", 0.75, 0.75, 0.2954], ["Sb", 0.1164, 0.375, 0.2462], ["Sb", 0.3836, 0.125, 0.2462], ["Sb", 0.1164, 0.875, 0.2462], ["Sb", 0.3836, 0.625, 0.2462], ["Sb", 0.6164, 0.375, 0.2462], ["Sb", 0.8836, 0.125, 0.2462], ["Sb", 0.6164, 0.875, 0.2462], ["Sb", 0.8836, 0.625, 0.2462], ["Ga", 0.0, 0.25, 0.1969], ["In", 0.25, 0.0, 0.1969], ["Ga", 0.0, 0.75, 0.1969], ["In", 0.25, 0.5, 0.1969], ["Ga", 0.5, 0.25, 0.1969], ["In", 0.75, 0.0, 0.1969], ["Ga", 0.5, 0.75, 0.1969], ["In", 0.75, 0.5, 0.1969], ["Sb", 0.1164, 0.125, 0.1477], ["Sb", 0.3836, 0.375, 0.1477], ["Sb", 0.1164, 0.625, 0.1477], ["Sb", 0.3836, 0.875, 0.1477], ["Sb", 0.6164, 0.125, 0.1477], ["Sb", 0.8836, 0.375, 0.1477], ["Sb", 0.6164, 0.625, 0.1477], ["Sb", 0.8836, 0.875, 0.1477], ["Ga", 0.0008, 0.9983, 0.0952], ["In", 0.2389, 0.2601, 0.0972], ["Ga", 0.0015, 0.5019, 0.0983], ["In", 0.2567, 0.749, 0.0969], ["Ga", 0.4956, 0.0025, 0.0981], ["In", 0.7509, 0.2443, 0.095], ["Ga", 0.4981, 0.4993, 0.0992], ["In", 0.7552, 0.7523, 0.098], ["Sb", 0.114, 0.3902, 0.043], ["Sb", 0.3691, 0.1346, 0.0467], ["Sb", 0.1324, 0.8804, 0.0463], ["Sb", 0.3899, 0.6196, 0.0472], ["Sb", 0.6015, 0.3717, 0.0481], ["Sb", 0.8802, 0.1184, 0.0422], ["Sb", 0.6215, 0.8837, 0.0508], ["Sb", 0.9054, 0.6386, 0.0495], ["Ga", 0.9527, 0.2951, 0.0034], ["In", 0.2104, 0.0521, 0.9931], ["Ga", 0.0516, 0.7316, 0.9949], ["In", 0.2515, 0.5134, 0.9877], ["Ga", 0.448, 0.2856, 0.997], ["In", 0.7093, 0.0236, 0.9922], ["Ga", 0.5442, 0.7272, 0.0055], ["In", 0.7487, 0.5131, 0.0166], ["O", 0.8463, 0.7285, 0.9014], ["O", 0.0795, 0.2968, 0.7837], ["O", 0.1041, 0.0957, 0.5274], ["O", 0.9443, 0.9501, 0.5365], ["O", 0.9113, 0.0498, 0.9105], ["O", 0.6675, 0.2071, 0.7364], ["O", 0.3673, 0.3779, 0.9632], ["O", 0.5478, 0.7901, 0.7069], ["O", 0.4181, 0.0588, 0.7952], ["O", 0.0632, 0.6173, 0.8689], ["Hf", 0.3241, 0.5077, 0.7367], ["O", 0.5504, 0.6066, 0.6294], ["O", 0.773, 0.9667, 0.8545], ["O", 0.5456, 0.6389, 0.8017], ["O", 0.3714, 0.7308, 0.6599], ["O", 0.1484, 0.6001, 0.5096], ["O", 0.5646, 0.0826, 0.6591], ["O", 0.8776, 0.8856, 0.623], ["O", 0.4372, 0.1629, 0.6074], ["O", 0.6703, 0.5988, 0.7331], ["Hf", 0.4209, 0.7167, 0.9119], ["Hf", 0.7005, 0.2853, 0.7885], ["O", 0.8891, 0.6341, 0.7452], ["Hf", 0.4307, 0.3456, 0.8094], ["O", 0.4407, 0.1822, 0.7118], ["O", 0.1926, 0.6935, 0.6137], ["Hf", 0.2018, 0.2153, 0.7523], ["Hf", 0.3751, 0.6468, 0.8149], ["O", 0.6609, 0.113, 0.8916], ["Hf", 0.2627, 0.3017, 0.9127], ["O", 0.7554, 0.8051, 0.7902], ["Hf", 0.5738, 0.0877, 0.5836], ["Hf", 0.6918, 0.6566, 0.9232], ["Hf", 0.6331, 0.7573, 0.8262], ["O", 0.057, 0.9929, 0.7126], ["Hf", 0.8668, 0.7236, 0.6411], ["Hf", 0.827, 0.2401, 0.5952], ["O", 0.6859, 0.1926, 0.6106], ["O", 0.7897, 0.5344, 0.9164], ["O", 0.3606, 0.4933, 0.7996], ["Hf", 0.6297, 0.237, 0.9318], ["O", 0.3831, 0.8809, 0.489], ["O", 0.6519, 0.9568, 0.6096], ["Hf", 0.6183, 0.9334, 0.676], ["Hf", 0.0497, 0.1467, 0.9154], ["O", 0.9039, 0.3829, 0.6133], ["Hf", 0.1802, 0.9208, 0.9032], ["O", 0.8637, 0.949, 0.7537], ["O", 0.1281, 0.8997, 0.5939], ["Hf", 0.8201, 0.5257, 0.7161], ["O", 0.9513, 0.483, 0.529], ["O", 0.0476, 0.8524, 0.8894], ["Hf", 0.9066, 0.7892, 0.762], ["O", 0.4427, 0.5031, 0.6901], ["O", 0.5438, 0.2255, 0.8005], ["O", 0.8806, 0.6321, 0.5917], ["O", 0.8434, 0.3196, 0.8127], ["O", 0.5346, 0.7254, 0.5413], ["O", 0.8417, 0.2324, 0.6622], ["O", 0.5672, 0.0046, 0.9516], ["Hf", 0.8589, 0.3845, 0.924], ["O", 0.7576, 0.8276, 0.5469], ["Hf", 0.8977, 0.6113, 0.8658], ["Hf", 0.2447, 0.1202, 0.8415], ["O", 0.2644, 0.2676, 0.5686], ["O", 0.5868, 0.9055, 0.8145], ["O", 0.9912, 0.6382, 0.6632], ["O", 0.9715, 0.2757, 0.9453], ["O", 0.3967, 0.3677, 0.8731], ["Hf", 0.1973, 0.6179, 0.9013], ["O", 0.0071, 0.0393, 0.6417], ["O", 0.2942, 0.245, 0.6645], ["O", 0.1869, 0.4908, 0.5958], ["O", 0.3577, 0.5876, 0.8745], ["Hf", 0.4274, 0.056, 0.9274], ["O", 0.4406, 0.9523, 0.6888], ["O", 0.2482, 0.0286, 0.6388], ["O", 0.8503, 0.4, 0.9864], ["O", 0.2892, 0.7603, 0.5408], ["O", 0.5149, 0.4446, 0.5458], ["O", 0.2848, 0.9602, 0.8541], ["O", 0.3845, 0.3925, 0.6222], ["Hf", 0.8134, 0.1269, 0.8687], ["O", 0.2243, 0.3754, 0.7356], ["Hf", 0.5235, 0.1168, 0.7565], ["O", 0.7411, 0.4235, 0.7557], ["Hf", 0.983, 0.3132, 0.6651], ["O", 0.096, 0.0097, 0.9483], ["O", 0.2664, 0.7691, 0.9093], ["Hf", 0.3815, 0.5834, 0.6416], ["Hf", 0.4446, 0.3355, 0.683], ["O", 0.1857, 0.2036, 0.9514], ["O", 0.8952, 0.1081, 0.5815], ["O", 0.447, 0.7691, 0.8479], ["O", 0.2255, 0.6851, 0.8279], ["O", 0.1715, 0.0748, 0.7868], ["O", 0.5884, 0.3114, 0.6694], ["Hf", 0.0774, 0.4324, 0.7483], ["Hf", 0.2339, 0.6209, 0.5596], ["O", 0.3039, 0.2442, 0.8011], ["O", 0.7057, 0.5737, 0.546], ["O", 0.3668, 0.6641, 0.7497], ["O", 0.0916, 0.2302, 0.6267], ["Hf", 0.121, 0.5721, 0.6464], ["O", 0.2139, 0.4608, 0.9194], ["O", 0.9421, 0.4177, 0.7123], ["O", 0.1258, 0.0566, 0.8732], ["Hf", 0.6435, 0.9501, 0.899], ["Hf", 0.7902, 0.9559, 0.5728], ["Hf", 0.3858, 0.0917, 0.6624], ["Hf", 0.9857, 0.3372, 0.8327], ["Hf", 0.6875, 0.1839, 0.6744], ["O", 0.9403, 0.7044, 0.8171], ["O", 0.253, 0.5578, 0.6792], ["O", 0.7711, 0.597, 0.6639], ["Hf", 0.4302, 0.8425, 0.5473], ["O", 0.7508, 0.1299, 0.8081], ["Hf", 0.1303, 0.1035, 0.6704], ["Hf", 0.4518, 0.4717, 0.9163], ["O", 0.7573, 0.9215, 0.9415], ["O", 0.7683, 0.2771, 0.8988], ["O", 0.3845, 0.5903, 0.5782], ["O", 0.944, 0.4457, 0.8777], ["O", 0.4788, 0.198, 0.9511], ["O", 0.9562, 0.2052, 0.8651], ["Hf", 0.9073, 0.9604, 0.6828], ["O", 0.6643, 0.6452, 0.9835], ["O", 0.074, 0.8072, 0.7692], ["O", 0.9571, 0.8178, 0.9696], ["Hf", 0.6604, 0.5332, 0.7918], ["Hf", 0.386, 0.8079, 0.7151], ["O", 0.5933, 0.4069, 0.8147], ["Hf", 0.4293, 0.3067, 0.5661], ["O", 0.7597, 0.0243, 0.68], ["O", 0.075, 0.2254, 0.7075], ["O", 0.1049, 0.4173, 0.6626], ["O", 0.7774, 0.3336, 0.5496], ["O", 0.3047, 0.9757, 0.9462], ["O", 0.0195, 0.4903, 0.8017], ["Hf", 0.5553, 0.588, 0.5671], ["O", 0.1567, 0.2584, 0.8702], ["O", 0.16, 0.5681, 0.7538], ["Hf", 0.8441, 0.4921, 0.5682], ["O", 0.3425, 0.1605, 0.8894], ["O", 0.2463, 0.085, 0.716], ["O", 0.3682, 0.3431, 0.5091], ["O", 0.4843, 0.9702, 0.8808], ["O", 0.91, 0.809, 0.6978], ["Hf", 0.6273, 0.6696, 0.6803], ["Hf", 0.09, 0.6514, 0.8025], ["O", 0.3284, 0.8728, 0.7708], ["Hf", 0.7351, 0.9717, 0.7892], ["O", 0.5479, 0.2189, 0.5436], ["O", 0.6474, 0.7864, 0.8861], ["O", 0.3735, 0.5943, 0.9494], ["O", 0.2353, 0.8609, 0.6957], ["O", 0.7097, 0.7916, 0.6607], ["Hf", 0.911, 0.8785, 0.9191], ["Hf", 0.2456, 0.8581, 0.6295], ["O", 0.5788, 0.3881, 0.9324], ["O", 0.5527, 0.5999, 0.9035], ["O", 0.7062, 0.0769, 0.5424], ["O", 0.5033, 0.9871, 0.5394], ["O", 0.508, 0.7796, 0.9546], ["Hf", 0.2179, 0.3349, 0.6214], ["O", 0.624, 0.9955, 0.7418], ["O", 0.3789, 0.8875, 0.6018], ["Hf", 0.1736, 0.9362, 0.7484], ["O", 0.1357, 0.6404, 0.9612], ["Hf", 0.0379, 0.0198, 0.5776], ["Hf", 0.4176, 0.9231, 0.824], ["O", 0.429, 0.3724, 0.7453], ["O", 0.743, 0.6121, 0.8345], ["O", 0.6972, 0.1882, 0.9802]]}, "definitions": "The barrier for holes is the channel's valence edge less the insulator's, and that for electrons is the insulator's conduction edge less the channel's. By our own rule, the glass's valence edge passes over one filled level for every 20 anions, which in oxides usually puts it 0.2 to 0.7 eV under the highest, and with nitrogen can put it further. Its conduction edge passes over up to as many empty levels that are spread over fewer than ten atoms.", "notes_on_the_results": {"caveats": ["The channel has next to no gap in this calculation, and any that the real one has would lower the barrier for electrons."]}, "run_times": ["r²SCAN and HSE06 on the channel's crystal in our DFT code (8 atoms): 296 s on 16 vCPUs (Intel Xeon).", "melt, quench and vibrations of the glass with PET-MAD, 6 runs (99 atoms): 858 to 1,550 s each on 4 vCPUs (AMD EPYC, Intel Xeon).", "r²SCAN relaxation of the glass in our DFT code, 6 runs (99 atoms): 121 to 575 s each on 16 vCPUs (AMD EPYC, Intel Xeon).", "levels of the glass in our DFT code, once with HSE06 and twice with dielectric-dependent PBE0, 6 runs (99 atoms): 457 to 883 s each on 16 vCPUs (AMD EPYC, Intel Xeon).", "melt and quench of the insulator on the channel with PET-MAD, 10 runs (262 atoms): 839 to 2,691 s each on 16 vCPUs (AMD EPYC, Intel Xeon).", "r²SCAN relaxation of the stack in our DFT code, 10 runs (262 atoms): 435 to 2,194 s each on 16 vCPUs (AMD EPYC, Intel Xeon)."]}